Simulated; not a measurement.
{"formula": "SrMgAg2", "space_group": "P6_3/mmc", "property": "optical response and colour of a metal", "method": {"name": "r²SCAN", "program": "dft", "known_error": "In our tests on 21 metals, its reflectance near 633 nm missed the measured one by 4 percentage points in the median, but by 19 to 28 in copper, TiN and AuAl₂, and in an earlier test by 38 in VN."}, "notes": ["The spectrum is that of independent particles, without local fields or spin–orbit coupling. The free electrons' damping isn't calculated, but taken as 0.1 eV. The transitions between bands are smeared by 0.1 eV, and their lifetimes, which would smooth peaks and dips, are left out.", "A reflectance is a flat surface's at normal incidence, and the colour is that of its mirror reflection in daylight. They and ε are means over polarisations. The film is free-standing and has that mean ε, and the sunlight is AM1.5G. The sphere is far smaller than the wavelength, and a value for a range is a mean over photon energy.", "r²SCAN puts the filled d bands of Ag too high, so any transitions from them begin too low, in a true metal by some tenths of an eV.", "The lowest plasmon is taken as the first energy at which ε₁ rises through zero with an ε₂ under 2, or under 5 if that zero is sharp. The strongest peak of energy loss can lie far higher."], "structure": {"cell": {"a": 4.755, "c": 10.668}, "sites": [["Sr", "2c", "1/3", "2/3", 0.25], ["Mg", "2a", 0, 0, 0], ["Ag", "4f", "1/3", "2/3", 0.5524]], "relaxed_in": "r²SCAN", "starting_structure": "a calculated one from the Alexandria database"}, "values": {"unscreened_plasma_energy_of_free_electrons_eV": 5.6, "least_unscreened_plasma_energy_over_polarisations_eV": 4.23, "polarisation_of_plasmon_and_onset": "across c", "lowest_plasmon_eV": 4.31, "interband_onset_eV": null, "width_of_clear_window_above_plasmon_eV": 0.0, "reflectance_percent": {"450 nm": 73, "550 nm": 71, "633 nm": 74, "650 nm": 74}, "permittivity_at_633_nm": {"ε1": -10, "ε2": 5.4}, "interband_ε2": {"0.5 eV": 77, "0.75 eV": 43, "1 eV": 21, "1.25 eV": 11, "1.5 eV": 7.1, "2 eV": 4.9, "3 eV": 2.9, "5 eV": 3.5}, "plasmonic_quality_−ε1/ε2_at_633_nm": 2.0, "colour_CIELAB": {"L*": 88, "a*": 2, "b*": 0, "C*": 2}, "sunlight_absorbed_by_an_opaque_piece_percent": 22, "daylight_through_a_10_nm_film_percent": 52, "width_of_hyperbolic_range_eV": 0.0, "absorption_of_a_small_sphere_in_water_um2_per_um3": {"400 to 700 nm": 39, "700 to 1350 nm": 5.0}, "mean_interband_ε2_from_800_to_2500_nm": 26}, "ground_state": {"method": "r²SCAN", "program": "dft", "energy_above_hull_meV_per_atom": 17, "magnetic_order": "none"}, "notes_on_the_results": {"notes": ["The free electrons' plasma energy is 5.60 eV (6.2 across c and 4.2 along c). The plasmon is given for light polarised across c, where the crystal conducts best. With the transitions between bands, the lowest plasmon lies at 4.31 eV, where that polarisation's ε₁ rises through zero and ε₂, with the free electrons' part, is 1.7. By axis, the lowest plasmons are: 4.31 eV across c and none under 8 eV (a zero at 4.33 eV is too damped) along c.", "Up to 8 eV, the mean ε₂ of the transitions between bands has local peaks of 2.7 at 3.8 eV and 3.5 at 5.1 eV. For light polarised across c, the ε₂ of the transitions between bands is already over 1 at 0.3 eV, the lowest energy that is looked at, so no onset is given. But it falls under 1 higher up. Counting only energies below 5 eV, it stays there longest from 3.00 eV, and that stretch ends at 3.44 eV. It is over 1 at the plasmon, so no clear window, in which it would stay under 1, opens there.", "At 633 nm, by axis, ε is −15 + 3.8i across c and −1.8 + 8.5i along c. Depending on the polarisation, it reflects 89% across c and 44% along c, a contrast of 44 points by the unrounded values.", "Between 0.5 and 5 eV, a small sphere of it in water absorbs with its most prominent peak at 3.19 eV, where its cross-section for each volume is 237 μm² per μm³ and ε is −3.4 + 1.0i. The sphere's plasmon needs ε₁ near −3.5 and a small ε₂.", "From 4.46 eV to 5.01 eV, ε₁ is negative for one polarisation and positive for another, and that is the widest of several such stretches. But to count as hyperbolic it has to be larger in size than ε₂ in both, and no such range is 0.05 eV wide. Within that stretch it comes nearest at 4.64 eV, where ε is 0.80 + 2.6i across c and −0.45 + 3.3i along c."]}, "run_times": {"this_property": ["r²SCAN single point with independent-particle optics (8 atoms, 324 k-points, 128 bands, k·p interpolation between the k-points): 82 s on 4 vCPUs (AMD EPYC)."]}}